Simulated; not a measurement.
{"material": "amorphous Sn₅₈In₁₉Si₁₃Ga₁₀ oxide", "family": "amorphous oxide semiconductors", "design": {"base": "Sn", "second": "Si", "second_percent": 13, "third": "Ga", "third_percent": 10, "fourth": "In", "fourth_percent": 19}, "nominal_atomic_percent": {"Ga": 3.5, "In": 6.65, "O": 64.97, "Si": 4.55, "Sn": 20.32}, "method": "One cell of this glass, which learned potentials quenched from the melt and DFT then relaxed. One cell's values scatter about the glass's. Springs kept the hot anions from pairing. So fast a quench leaves more disorder than a real glass has, and the composition may really crystallise or unmix. VASP then calculated the cells in r²SCAN+rVV10 at one k-point, without spin. A cell counts as relaxed if no force is over 0.15 eV/Å. A learned potential proposes how the ions follow a strain or a field, and directions in which it slides are pinned. That can leave one cell's modulus a fifth too high. The moduli are Voigt's averages, an upper bound. Neighbours are counted within 1.32 times the cation's usual distance to its three nearest anions, and their means are over the cations. The mean bond length averages each kind of bond's median. The formation energy is from the elements' crystals and molecules, whose runs had their own cutoff and k-meshes, with no correction. The electrons' responses are plain r²SCAN's. ε∞ is from our DFT code, by perturbation theory on a 3×3×3 mesh, with the cells as VASP had relaxed them. The ions' part of κ is VASP's, with Born charges from a finite field at one k-point. The spectrum is VASP's, of independent electrons on a 3×3×3 mesh, with the empty bands raised by HSE06's shift. Tauc's line is fitted where α is 30,000 to 200,000 per cm, and no gap is given where it ends well below the cells' lowest transitions. The index is at 633 nm, from our DFT code's ε∞, with that spectrum's dispersion.", "check_against_measurements": {"summary": "Against measurements on dense films and bulk glasses of oxides and oxynitrides, this method's mean error, and its root-mean-square error in a change, were: density 1% low and 5% (45 cases); Young's modulus 18% low and 21% (29 cases); index 1% high and 3% (34 cases); dielectric constant κ 3% low and 37% (76 cases); Tauc gap 13% low and 23% (31 cases, and 1 with no value). Over amorphous materials of all sorts, they were 1% high and 2% for 50 bond lengths, and 1% high and 13% for 53 coordination numbers. No formation energy or thermal conductivity was compared. Those cases had ε∞ from VASP's finite field at one k-point, so the index and κ with our DFT code's ε∞ haven't been compared with measurements.", "properties": {"density": {"bar": "met", "least_change_taken_as_resolved": "12%"}, "Young's modulus": {"bar": "missed, with an error in a change of 21% (23% among films), against a bar of 11% and 64% for predicting no change", "least_change_taken_as_resolved": "26%"}, "refractive index": {"bar": "missed, with an error in a change of 4.1% among films, against a bar of 3.5% and 19% for predicting no change", "least_change_taken_as_resolved": "7%"}, "dielectric constant κ": {"bar": "missed, with an error in a change of 37% (45% among films), against a bar of 15% and 90% for predicting no change", "least_change_taken_as_resolved": "57%"}, "mean bond length": {"bar": "missed, with an error in a change of 2.7% among films, against a bar of 2% and 22% for predicting no change", "least_change_taken_as_resolved": "4%"}, "mean coordination number": {"bar": "missed, with an error in a change of 13% (15% among films), against a bar of 10% and 69% for predicting no change", "least_change_taken_as_resolved": "17%"}}}, "atoms_in_the_cell": {"Ga": 3, "In": 7, "O": 65, "Si": 5, "Sn": 20}, "density_g_per_cm3": 5.972, "youngs_modulus_gpa": 134.541, "mean_coordination": 5.514, "mean_bond_length_angstrom": 2.029, "formation_energy_ev_per_atom": -1.969, "static_dielectric_constant": 11.386, "refractive_index": 2.004, "bulk_modulus_gpa": 119.225, "shear_modulus_gpa": 51.276, "electronic_dielectric_constant": 3.87, "hse06_gap_between_levels_at_gamma_ev": 2.836, "failures": [], "structure_from_the_learned_potential": {"cubic_cell_side_angstrom": 10.84, "positions_angstrom": {"Ga": [[10.461, 9.351, 4.217], [10.351, 9.037, 10.248], [9.283, 1.731, 7.953]], "In": [[6.773, 8.554, 10.01], [8.807, 8.158, 6.758], [10.153, 1.071, 1.812], [3.389, 8.424, 10.008], [2.76, 3.795, 1.558], [2.636, 7.848, 5.508], [6.06, 2.721, 8.324]], "O": [[1.55, 1.74, 6.35], [9.405, 10.553, 3.207], [10.593, 4.75, 5.381], [3.347, 5.425, 2.829], [1.372, 5.134, 0.76], [0.484, 2.449, 0.691], [10.765, 5.66, 9.005], [5.799, 4.311, 6.875], [0.646, 8.751, 2.728], [10.132, 7.59, 5.081], [9.164, 9.889, 5.677], [7.923, 4.436, 4.726], [5.36, 7.778, 3.22], [5.675, 2.149, 10.298], [1.41, 6.495, 4.016], [3.178, 2.053, 0.531], [1.177, 6.507, 6.475], [8.557, 9.789, 10.183], [7.683, 1.173, 8.817], [7.861, 6.767, 10.218], [2.473, 0.614, 8.59], [4.797, 8.949, 6.035], [9.229, 4.629, 0.049], [8.345, 6.066, 7.155], [3.888, 6.236, 5.72], [7.111, 8.932, 7.677], [2.676, 7.704, 1.391], [4.481, 5.013, 0.585], [9.579, 3.419, 8.593], [2.588, 3.121, 3.628], [5.551, 2.635, 1.938], [3.118, 10.347, 0.243], [7.348, 7.392, 4.963], [5.114, 7.814, 0.271], [6.172, 0.544, 5.304], [8.851, 1.863, 6.113], [10.113, 8.323, 8.381], [0.918, 10.438, 5.102], [0.26, 10.587, 0.286], [4.434, 10.588, 2.403], [6.899, 4.33, 9.392], [7.797, 7.672, 2.2], [3.667, 0.637, 4.929], [10.052, 5.772, 2.642], [1.937, 8.891, 7.192], [6.34, 10.596, 10.827], [1.593, 0.597, 2.507], [1.451, 2.865, 9.243], [10.267, 7.518, 0.578], [10.518, 0.447, 8.314], [6.895, 9.635, 3.758], [4.652, 1.681, 7.134], [3.104, 9.005, 3.907], [10.749, 2.189, 3.729], [4.086, 3.759, 8.816], [7.182, 4.792, 1.78], [4.91, 9.032, 8.749], [2.948, 4.053, 6.459], [8.475, 1.386, 0.579], [5.103, 2.854, 4.704], [5.625, 5.204, 4.124], [1.35, 8.494, 9.846], [5.662, 6.833, 7.428], [8.046, 2.129, 3.581], [2.961, 6.643, 8.703]], "Si": [[4.896, 1.511, 5.548], [6.968, 8.002, 3.497], [7.805, 0.432, 10.34], [0.249, 6.245, 5.134], [5.578, 8.488, 7.381]], "Sn": [[9.507, 3.263, 4.786], [8.667, 5.272, 8.974], [8.113, 0.363, 4.643], [2.388, 9.671, 2.118], [0.198, 4.046, 10.263], [1.636, 1.056, 10.428], [8.741, 6.229, 1.214], [4.118, 5.404, 7.63], [6.099, 3.896, 0.333], [2.792, 2.541, 7.794], [6.773, 5.698, 5.863], [0.812, 6.796, 1.989], [0.998, 7.237, 8.329], [4.822, 0.886, 0.81], [6.608, 3.569, 3.398], [1.123, 10.696, 7.136], [3.689, 4.545, 4.612], [1.712, 1.411, 4.322], [4.466, 6.682, 1.765], [4.895, 9.843, 4.213]]}}, "structure_relaxed_by_dft": {"cubic_cell_side_angstrom": 10.829, "positions_angstrom": {"Ga": [[10.456, 9.336, 4.22], [10.34, 9.024, 10.244], [9.28, 1.729, 7.946]], "In": [[6.772, 8.549, 9.998], [8.8, 8.153, 6.749], [10.14, 1.07, 1.808], [3.39, 8.404, 10.004], [2.746, 3.78, 1.553], [2.639, 7.849, 5.509], [6.066, 2.712, 8.307]], "O": [[1.538, 1.742, 6.35], [9.397, 10.54, 3.2], [10.586, 4.727, 5.405], [3.346, 5.414, 2.812], [1.365, 5.128, 0.755], [0.48, 2.449, 0.689], [10.755, 5.66, 9.0], [5.805, 4.307, 6.867], [0.647, 8.723, 2.728], [10.127, 7.572, 5.073], [9.156, 9.887, 5.678], [7.915, 4.443, 4.713], [5.353, 7.781, 3.203], [5.664, 2.132, 10.273], [1.423, 6.456, 4.016], [3.167, 2.042, 0.527], [1.176, 6.502, 6.478], [8.553, 9.782, 10.178], [7.676, 1.164, 8.803], [7.858, 6.766, 10.204], [2.482, 0.613, 8.586], [4.792, 8.939, 6.022], [9.216, 4.617, 0.059], [8.335, 6.06, 7.143], [3.887, 6.236, 5.718], [7.106, 8.927, 7.678], [2.687, 7.683, 1.384], [4.47, 5.001, 0.563], [9.558, 3.42, 8.591], [2.578, 3.116, 3.626], [5.536, 2.634, 1.932], [3.122, 10.327, 0.243], [7.337, 7.403, 4.954], [5.128, 7.794, 0.263], [6.174, 0.547, 5.309], [8.851, 1.862, 6.101], [10.103, 8.315, 8.37], [0.928, 10.421, 5.107], [0.26, 10.572, 0.301], [4.436, 10.594, 2.404], [6.888, 4.329, 9.377], [7.796, 7.672, 2.189], [3.663, 0.642, 4.927], [10.036, 5.752, 2.656], [1.937, 8.883, 7.194], [6.34, 10.58, 0.003], [1.585, 0.585, 2.512], [1.437, 2.866, 9.221], [10.261, 7.499, 0.587], [10.519, 0.448, 8.335], [6.885, 9.641, 3.744], [4.645, 1.685, 7.13], [3.103, 8.996, 3.898], [10.738, 2.188, 3.719], [4.082, 3.756, 8.812], [7.155, 4.806, 1.77], [4.889, 9.037, 8.739], [2.944, 4.05, 6.449], [8.47, 1.404, 0.572], [5.098, 2.858, 4.695], [5.611, 5.21, 4.114], [1.351, 8.494, 9.842], [5.654, 6.831, 7.433], [8.026, 2.129, 3.568], [2.956, 6.63, 8.701]], "Si": [[4.896, 1.515, 5.544], [6.96, 8.007, 3.482], [7.799, 0.434, 10.331], [0.254, 6.223, 5.136], [5.569, 8.49, 7.379]], "Sn": [[9.492, 3.262, 4.771], [8.654, 5.277, 8.968], [8.106, 0.363, 4.631], [2.382, 9.65, 2.11], [0.191, 4.042, 10.248], [1.625, 1.051, 10.415], [8.732, 6.219, 1.216], [4.119, 5.398, 7.626], [6.084, 3.885, 0.322], [2.786, 2.544, 7.786], [6.765, 5.703, 5.85], [0.818, 6.772, 1.992], [0.999, 7.234, 8.327], [4.81, 0.878, 0.798], [6.595, 3.575, 3.387], [1.123, 10.685, 7.139], [3.672, 4.551, 4.601], [1.709, 1.41, 4.32], [4.48, 6.661, 1.756], [4.887, 9.841, 4.204]]}}, "run_times": ["r²SCAN response to a field in our DFT code, 4 runs (97 to 100 atoms): 27 to 32 s each on one H100."]}